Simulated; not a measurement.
{"formula": "ThSiO4", "space_group": "P2_1/c", "property": "Seebeck coefficient against doping and temperature", "of": {"carriers": "electrons"}, "method": {"name": "Boltzmann equation at a constant relaxation time, on r²SCAN's bands with spin–orbit coupling", "program": "The DFT code and BoltzTraP2 26.3.1", "known_error": "In our only tests with gaps over 1 eV in r²SCAN, on three oxides and TiCoSb, whose gaps reach 2.2 eV, it fell short of all 14 measured coefficients, typically by a third."}, "notes": ["BoltzTraP2 interpolated the bands from 104 k-points that symmetry leaves distinct, and misses further points near the edges by about 2 meV.", "Each mass is that of one parabolic band with as many electrons and the same conductivity or Seebeck coefficient.", "The values without an axis are for grains of all orientations side by side. In so low a symmetry the axes are the conductivity's principal ones, which are found anew at each doping and temperature.", "While one sign of carrier conducts, the coefficient depends on how the relaxation time changes with energy, and not on its length. The second set of values has scattering in proportion to the density of states, which in doped crystals missed measurements by more, nearly always falling short, and sometimes had the wrong sign.", "Doping only moves the Fermi level in the static crystal's bands, which is crude at 10²¹ per cm³. Phonon drag and polarons are left out, and whether the crystal can be so doped or so heated isn't calculated.", "The remaining notes are on the crystal's structure and ground state.", "A real form can lie above another if it is made at high pressure or temperature. DFT can also misrank two forms, as r²SCAN puts rutile above anatase, and hcp Co above bcc.", "The gap in r²SCAN is typically 20 to 30% too narrow, by our tests."], "caution": "Some of these results are doubtful; see the notes after them.", "structure": {"cell": {"a": 6.511, "b": 6.983, "c": 8.101, "beta": 125.88}, "sites": [["Th", "4e", 0.1853, 0.1541, 0.2834], ["Si", "4e", 0.3097, 0.6622, 0.1978], ["O", "4e", 0.1076, 0.6611, 0.6118], ["O", "4e", 0.1767, 0.002, 0.7485], ["O", "4e", 0.3455, 0.6052, 0.0212], ["O", "4e", 0.3991, 0.2138, 0.12]], "relaxed_in": "r²SCAN", "starting_structure": "a measured one from the Crystallography Open Database"}, "values": {"net_doping_per_cm3": [1e+18, 1e+19, 1e+20, 1e+21], "seebeck_coefficient_microvolt_per_K": {"300 K": [-788, -589, -391, -192], "600 K": [-831, -632, -434, -234], "900 K": [-861, -662, -464, -264]}, "seebeck_coefficient_with_scattering_by_density_of_states_microvolt_per_K": {"300 K": [-761, -563, -365, -172], "600 K": [-817, -618, -420, -220], "900 K": [-847, -649, -450, -251]}, "seebeck_coefficient_by_axis_microvolt_per_K": {"best conducting": {"300 K": [-772, -574, -375, -178], "600 K": [-820, -621, -423, -223], "900 K": [-849, -651, -452, -253]}, "second": {"300 K": [-788, -589, -391, -188], "600 K": [-831, -633, -434, -235], "900 K": [-865, -666, -468, -269]}, "third": {"300 K": [-813, -615, -416, -216], "600 K": [-844, -645, -447, -246], "900 K": [-869, -671, -472, -272]}}, "conductivity_over_relaxation_time_1e18_per_ohm_m_s": {"300 K": [0.0015, 0.015, 0.15, 1.4], "600 K": [0.00085, 0.0085, 0.084, 0.79], "900 K": [0.00055, 0.0055, 0.055, 0.52]}, "conductivity_over_relaxation_time_by_axis_1e18_per_ohm_m_s": {"best conducting": {"300 K": [0.0019, 0.019, 0.18, 1.6], "600 K": [0.00095, 0.0095, 0.095, 0.87], "900 K": [0.00059, 0.0059, 0.059, 0.55]}, "second": {"300 K": [0.0015, 0.015, 0.15, 1.3], "600 K": [0.00084, 0.0083, 0.083, 0.77], "900 K": [0.00055, 0.0055, 0.055, 0.52]}, "third": {"300 K": [0.0011, 0.011, 0.11, 1.1], "600 K": [0.00075, 0.0075, 0.074, 0.71], "900 K": [0.00051, 0.0051, 0.051, 0.49]}}, "fermi_level_above_the_conduction_band_bottom_eV": {"300 K": [-0.19, -0.13, -0.07, -0.01], "600 K": [-0.43, -0.31, -0.19, -0.07], "900 K": [-0.69, -0.51, -0.33, -0.15]}, "conductivity_mass_in_electron_masses": {"300 K": [19, 19, 19, 21], "600 K": [33, 33, 34, 36], "900 K": [51, 51, 52, 54]}, "seebeck_mass_in_electron_masses": {"300 K": [9.8, 9.7, 9.7, 8.9], "600 K": [6.8, 6.8, 6.8, 6.4], "900 K": [5.7, 5.7, 5.7, 5.5]}, "highest_power_factor_over_relaxation_time_1e10_W_per_m_K2_s": {"300 K": 5.0, "600 K": 4.3, "900 K": 3.6}, "doping_at_that_power_factor_per_cm3": {"300 K": 1e+21, "600 K": 1e+21, "900 K": 1e+21}, "seebeck_coefficient_at_that_power_factor_microvolt_per_K": {"300 K": -195, "600 K": -234, "900 K": -264}, "gap_of_these_bands_eV": 5.35}, "ground_state": {"method": "r²SCAN", "program": "dft", "energy_above_hull_meV_per_atom": 13, "magnetic_order": "none"}, "notes_on_the_results": {"notes": ["The electrons are so heavy that they may hop rather than move in bands, which the calculation assumes.", "The bands have a gap of 5.35 eV, against a gap of 5.36 eV without spin–orbit coupling. r²SCAN puts empty f bands too low and filled ones too high, so these results would be unreliable if the narrow f bands of Th lay near a band edge, which this calculation doesn't tell.", "Within 0.3 eV of their bottom, the conduction bands have minima at the zone-boundary point k = (0.5, 0, −0.5) (one valley), at the zone-boundary point k = (0.5, 0, −0.5) (one valley, 0.02 eV higher), at the zone-boundary point k = (0, 0, 0.5) (one valley, 0.07 eV higher), at the zone-boundary point k = (0.5, 0.5, 0) (one valley, 0.09 eV higher) and further off at other points. Here k is in the reciprocal axes of the conventional cell. Valleys with a barrier of under 15 meV between them count as one.", "The highest power factor is sought among the dopings of 10¹⁷ to 10²¹ per cm³ that give the coefficient the carriers' own sign, and leave the Fermi level within 0.5 eV of the gap. At 600 and 900 K it is still rising at one of those limits.", "The remaining notes are on the crystal's structure and ground state.", "The crystal lies 13 meV per atom above another structure of this formula, a measured one (COD 9007624) in space group I4_1/amd."]}, "run_times": {"this_property": ["r²SCAN+SOC single point with band energies, 2 runs (24 atoms, 36 k-points): 49 s (bands at 48 k-points) and 56 s (bands at 92 k-points) on 16 vCPUs (Intel Xeon).", "BoltzTraP2, band interpolation and Boltzmann transport (24 atoms, 38 bands, 104 irreducible k-points): 8 s on 4 vCPUs (AMD EPYC).", "BoltzTraP2, band interpolation and search for valleys (24 atoms, 38 bands, 104 irreducible k-points): 2 s on 4 vCPUs (AMD EPYC).", "Together these used 29 vCPU-minutes."]}}